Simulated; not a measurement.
{"material": "amorphous Ge₃₉Se₆₁", "nominal_atomic_percent": {"Ge": 39.0, "Se": 61.0}, "how_its_cells_were_made": "A learned potential (a NEP) cooled 6 melts of about 100 atoms (starting temperature 1200 K) at 0.7 K/ps, under 0.3 GPa, and another, PET-MAD, annealed them. VASP, in r²SCAN+rVV10 without spin, then relaxed each glass's atoms and volume at 0 K. The melts were cooled under a load, which was chosen to bring six trial glasses near their measured densities. So fast a quench leaves more disorder than a real glass has, and the composition may really crystallise or unmix.", "cell": "Number 1 of 6. One cell's values scatter about the glass's.", "atoms_in_the_cell": {"Ge": 39, "Se": 61}, "structure": {"method": "A learned potential's quench, last relaxed in r²SCAN+rVV10 by our DFT code.", "cubic_cell_side_angstrom": 14.094, "positions_angstrom": {"Ge": [[7.66, 4.36, 5.8], [6.7, 0.22, 0.45], [14.06, 4.85, 8.01], [4.56, 12.93, 0.58], [3.76, 10.6, 2.59], [7.46, 7.06, 13.8], [7.1, 12.17, 6.14], [6.21, 8.23, 9.95], [1.72, 2.83, 1.59], [12.48, 7.76, 5.55], [9.62, 12.9, 0.12], [7.8, 1.16, 7.53], [12.74, 1.83, 10.6], [10.76, 6.38, 0.19], [11.7, 0.08, 13.6], [2.2, 5.17, 4.61], [10.56, 8.93, 13.05], [8.65, 5.77, 3.2], [4.05, 2.14, 13.37], [1.71, 9.29, 5.33], [10.95, 10.15, 6.92], [4.12, 7.28, 6.94], [4.3, 5.34, 1.08], [0.66, 12.38, 3.41], [4.16, 0.14, 7.41], [9.36, 12.29, 3.4], [8.82, 4.66, 10.81], [12.72, 0.73, 2.95], [0.87, 8.86, 11.57], [4.39, 10.68, 8.62], [7.96, 11.8, 8.44], [11.22, 0.28, 7.59], [12.79, 3.57, 5.11], [12.71, 5.97, 11.44], [2.32, 3.16, 6.39], [12.91, 11.14, 12.16], [2.28, 1.51, 10.09], [6.07, 5.07, 8.97], [3.92, 8.28, 13.75]], "Se": [[1.57, 11.02, 1.7], [8.08, 8.97, 12.64], [8.0, 6.49, 9.1], [0.07, 10.62, 10.19], [0.84, 6.6, 10.8], [7.65, 10.73, 4.41], [8.65, 0.36, 1.9], [12.34, 1.88, 0.94], [12.67, 5.01, 13.56], [0.17, 7.99, 4.01], [6.5, 3.68, 10.8], [14.02, 2.51, 6.89], [13.57, 9.17, 13.45], [12.26, 4.14, 9.69], [0.06, 4.41, 3.44], [6.28, 11.57, 10.04], [5.53, 4.23, 6.79], [9.07, 3.17, 7.38], [0.68, 2.1, 11.75], [3.65, 1.36, 5.49], [10.62, 11.35, 11.85], [5.35, 6.59, 12.77], [2.18, 13.71, 8.64], [2.42, 7.11, 0.99], [2.83, 4.15, 13.46], [3.12, 9.57, 11.91], [4.22, 6.52, 9.41], [5.81, 1.13, 8.81], [13.76, 13.09, 13.16], [1.11, 11.58, 5.6], [2.84, 0.7, 0.7], [6.24, 2.56, 14.09], [8.49, 6.53, 5.48], [12.93, 13.97, 9.34], [7.3, 7.4, 2.09], [12.44, 12.47, 2.78], [9.43, 10.9, 1.33], [3.8, 8.92, 4.25], [3.54, 3.73, 3.08], [10.81, 1.62, 11.93], [4.75, 12.67, 3.02], [10.59, 9.0, 4.81], [9.4, 9.95, 8.69], [7.64, 0.26, 5.37], [7.91, 13.36, 12.66], [2.01, 8.53, 7.52], [4.67, 12.07, 6.45], [9.12, 13.88, 9.05], [11.88, 5.46, 6.36], [11.23, 1.93, 4.42], [12.77, 8.77, 7.66], [11.37, 12.34, 6.22], [4.13, 0.84, 11.39], [10.89, 5.56, 2.52], [5.27, 9.82, 0.88], [2.66, 3.53, 8.81], [0.9, 0.69, 3.67], [7.62, 3.62, 3.57], [8.69, 5.05, 13.45], [5.92, 9.03, 7.5], [10.96, 7.41, 10.96]]}}, "density": {"method": "The volume that VASP's r²SCAN+rVV10 gave after the learned potential's quench.", "known_error": "It was about 4% under the measured density in 32 chalcogenide glasses and films.", "g_per_cm3": 4.54}, "thermal_conductivity": {"method": "Calculated by the harmonic theory of Allen and Feldman, in r²SCAN+rVV10 without spin, by our plane-wave PAW DFT code. That relaxed the cell's atoms again at its volume, to 0.003 eV/Å, and found its force constants by perturbation theory, at 300 eV and Γ. They were interpolated to 4×4×4 wavevectors, with the long-ranged forces of the Born charges. A mode's diffusivity sums its couplings to the others by the heat flux, and we gave that sum's delta function a Gaussian's standard deviation of 0.41 meV, which is four spacings of the lower half of the modes. The modes have Bose–Einstein statistics, and the structure is frozen at every temperature. Anharmonicity, the long free paths of sound waves, any electrons' heat and a film's interfaces are left out.", "known_error": "It usually reads low, and it failed its check on changes. For about 35 chalcogenide glasses and films at room temperature, it gave a median of about 0.75 of the measured value, and 0.6 to 1.15 for eight in ten. Most bulk selenides read about 0.7, as did Ge₂Sb₂Te₅, the best-measured film, while one laboratory's films and two Te-rich glasses mostly read high. It followed the changes among bulk Ge–Ga–Se glasses, but among like tellurides it did worse than assuming none. Other temperatures are unchecked, and many such glasses soften or crystallise below 600 K.", "at_300_k_w_per_m_k": 0.186, "along_x_y_and_z_at_300_k_w_per_m_k": [0.186, 0.192, 0.18], "by_temperature_w_per_m_k": {"100 K": 0.164, "150 K": 0.176, "200 K": 0.181, "250 K": 0.184, "300 K": 0.186, "400 K": 0.188, "500 K": 0.188, "600 K": 0.189}}, "dielectric_response": {"method": "Perturbation theory in r²SCAN+rVV10 by our DFT code, on one shifted k-point, with the ions' part from the harmonic modes at Γ. One soft mode can dominate that part in a cell.", "known_error": "These weren't checked against measurements, and defect levels in a quenched cell's gap can inflate them. In 99 chalcogenide cells the electronic constant was a median 6% above that of a method in VASP, and the static one 9%.", "electronic_dielectric_constant": 8.17, "static_dielectric_constant": 14.4, "mean_born_charges_e": {"Ge": 2.41, "Se": -1.54}}, "run_times": ["r²SCAN+rVV10 relaxation, perturbation theory with a field and Allen–Feldman sums in our DFT code (100 atoms): 1,027 s on 16 vCPUs (AMD EPYC)."]}